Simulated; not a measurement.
{"formula": "CuCo2Fe3(PO4)6", "space_group": "P1", "property": "orbital make-up of the electronic states", "method": {"name": "r²SCAN+U (U = 3 eV on Cu, 2.3 eV on Co and 2.5 eV on Fe), with Löwdin's projections of the states", "program": "our DFT code", "known_error": "In our tests on eleven compounds of Cr to Ni, VASP's U, which acts on other orbitals than our DFT code's, gave the d states 1 to 9 points more of the valence edge, in one made the lowest empty state another band's, and moved the d states' centre up by up to 0.4 eV and the anion's p down by up to 0.6 in the five where those were compared, while another choice of orbitals often changes a share by 10 to 60% of itself."}, "notes": ["Our DFT code projects the states on free atoms' orbitals, made orthogonal by Löwdin's method, and our own script averages over energy, so counts and shares are approximate.", "A shell's centre is the mean energy of the middle 80% of its filled states, over all its element's atoms, and its marks are the means around their 10% and 90% points. Its count includes its share of the bonds, so a formally empty shell has one too.", "What a shell has below the lowest energy that is counted, as in the 2s bands of N, O and F, is left out, so its count can be short.", "Energies are from the Fermi level, and states are counted down to −12 eV. A shell may have gaps between its marks, so its centre is a mean and needn't be a level. Weight in a distant band can pull a mark far out, and the centre too.", "The U lowers the filled states of the shell that it acts on and raises the empty ones, so these figures depend on its size.", "Densities of states are of both spins, and are converged to about 5%, except beside narrow peaks and in dips. Those at the Fermi level are averaged over about 0.1 eV, so beside a steep edge they take in its tail.", "The rest of the states lies in shells that aren't named, such as most elements' outer s, or in no orbital, as between the atoms. Most metals' empty p shells aren't projected on, so their neighbours' counts and shares take in part of that weight.", "The remaining notes are on the crystal's structure and ground state.", "r²SCAN+U can choose the wrong magnetic order, or give one to a crystal that really has none.", "With a U, an order of the d orbitals can distort a crystal far more than it really does."], "caution": "The crystal's structure or ground state is in some doubt; see the notes after the results.", "values": {"filled_shells": {"Cu 3d": {"electrons_per_atom": 8.9, "centre_eV": -4.95, "lower_mark_eV": -7.1, "upper_mark_eV": -2.3}, "Co 3d": {"electrons_per_atom": 6.9, "centre_eV": -4.49, "lower_mark_eV": -7.0, "upper_mark_eV": -1.4}, "Fe 3d": {"electrons_per_atom": 5.6, "centre_eV": -5.71, "lower_mark_eV": -7.8, "upper_mark_eV": -1.8}, "P 3p": {"electrons_per_atom": 1.0, "centre_eV": -5.2, "lower_mark_eV": -7.3, "upper_mark_eV": -2.4}, "O 2p": {"electrons_per_atom": 5.1, "centre_eV": -3.05, "lower_mark_eV": -7.1, "upper_mark_eV": -0.5}}, "states_at_the_fermi_level_per_eV_per_atom": 0.12, "mean_states_per_eV_per_atom_in_ranges_from_the_fermi_level": {"−1.5 to 0 eV": 0.73, "−0.3 to 0 eV": 0.43, "0 to 0.3 eV": 0.093, "0 to 1.5 eV": 0.075}, "shares_at_the_fermi_level_percent": {"O 2p": 77, "Co 3d": 16, "Fe 3d": 5, "Cu 3d": 1, "the rest": 2}, "states_at_the_fermi_level_per_eV_per_atom_of_its_element": {"Cu 3d": 0.033, "Co 3d": 0.33, "Fe 3d": 0.066, "P 3p": 0.003, "O 2p": 0.13}}, "structure": {"cell": {"a": 8.293, "b": 8.322, "c": 8.325, "alpha": 61.79, "beta": 61.88, "gamma": 61.9}, "sites": [["Cu", "1a", 0, 0, 0], ["Co", "1a", 0.1437, 0.1418, 0.1418], ["Co", "1a", 0.6416, 0.6411, 0.6434], ["Fe", "1a", 0.2875, 0.2854, 0.288], ["Fe", "1a", 0.4964, 0.4955, 0.4975], ["Fe", "1a", 0.7883, 0.7873, 0.7878], ["P", "1a", 0.0944, 0.6898, 0.3911], ["P", "1a", 0.1896, 0.5991, 0.8939], ["P", "1a", 0.3909, 0.0923, 0.6908], ["P", "1a", 0.5998, 0.8909, 0.1905], ["P", "1a", 0.6888, 0.3895, 0.0931], ["P", "1a", 0.8928, 0.1899, 0.5995], ["O", "1a", 0.037, 0.6415, 0.8158], ["O", "1a", 0.0505, 0.1993, 0.3979], ["O", "1a", 0.0822, 0.8927, 0.236], ["O", "1a", 0.142, 0.5334, 0.3174], ["O", "1a", 0.1548, 0.7558, 0.9609], ["O", "1a", 0.1974, 0.3969, 0.0508], ["O", "1a", 0.2346, 0.0816, 0.8924], ["O", "1a", 0.249, 0.6506, 0.4659], ["O", "1a", 0.3189, 0.1341, 0.5346], ["O", "1a", 0.3954, 0.5766, 0.7408], ["O", "1a", 0.3966, 0.0454, 0.2007], ["O", "1a", 0.4634, 0.2493, 0.6484], ["O", "1a", 0.5356, 0.3141, 0.1323], ["O", "1a", 0.5482, 0.8911, 0.7053], ["O", "1a", 0.5804, 0.7363, 0.395], ["O", "1a", 0.6416, 0.4627, 0.2507], ["O", "1a", 0.6481, 0.8133, 0.0365], ["O", "1a", 0.7029, 0.5466, 0.8916], ["O", "1a", 0.7374, 0.3937, 0.5775], ["O", "1a", 0.7551, 0.9599, 0.159], ["O", "1a", 0.8177, 0.0348, 0.6434], ["O", "1a", 0.8923, 0.2358, 0.0822], ["O", "1a", 0.8917, 0.703, 0.5462], ["O", "1a", 0.9582, 0.1586, 0.7565]], "relaxed_in": "r²SCAN+U (U = 3 eV on Cu, 2.3 eV on Co and 2.5 eV on Fe)", "starting_structure": "a calculated one from the Materials Project"}, "ground_state": {"method": "r²SCAN+U", "program": "our DFT code", "energy_above_hull_meV_per_atom": 95, "magnetic_order": "ferrimagnetic", "kind_of_order_is_decided_in_this_method": false}, "notes_on_the_results": {"notes": ["Within 1.5 eV of the Fermi level the density of states, per eV and atom and averaged over about 0.1 eV, is highest (1.04) at −0.50 eV. It stays above half of that from −1.33 to −0.18 eV. Unaveraged, it is under 0.002, as in a gap or a very light band, from about +0.43 to +0.97 eV.", "The remaining notes are on the crystal's structure and ground state.", "The crystal's structure is within 0.1 Å of space group R3.", "The crystal's relaxation began in space group R3 with 36 atoms in the primitive cell, and didn't keep that symmetry.", "The electrons with a U may settle in several states, and this is the lowest that a search found in this cell.", "The crystal comes out as a metal with its U, which suits insulators: a U favours moments, and an order of charges or orbitals that would open a gap can be missed."]}, "run_times": {"this_property": ["Our DFT code, r²SCAN+U single point with density of states (36 atoms, 5×5×5 k-mesh, 10×10×10 k-mesh for the density of states, spin-polarised): 21 min on 16 vCPUs (AMD EPYC)."]}}